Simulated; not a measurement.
{"formula": "Y3MgNi8", "space_group": "R3m", "property": "Bader charges", "method": {"name": "r²SCAN, with Bader's analysis of the density", "program": "our DFT code", "known_error": "In our tests on over 100 crystals, our DFT code's and VASP's mean charges of an element differed by 0.01 e in the median, and by about 0.3 e at most, in perchlorates, where our DFT code's match a calculation with all the electrons."}, "notes": ["Sites are numbered by element in the order of the structure's list, and are given only where an element's atoms differ by 0.05 e or more.", "A Bader charge is not an oxidation state: in a salt it's usually smaller, and in an alloy it also counts how the atoms share the space.", "Our own script averages the atoms' charges, and gives any maximum of the density on a bond between two like atoms of a non-metal or metalloid to those atoms.", "Electrons between the atoms, as in an electride, count as an atom's unless the density has a maximum there."], "values": {"mean_charges_e": {"Y": 1.5, "Mg": 1.52, "Ni": -0.75}, "charges_of_unlike_sites_e": {"Ni1": -0.8, "Ni2": -0.72, "Ni3": -0.73, "Ni4": -0.77}, "mean_basin_volumes_Å3": {"Y": 14.4, "Mg": 6.1, "Ni": 15.6}}, "structure": {"cell": {"a": 4.968, "c": 24.441}, "sites": [["Y", "3a", 0, 0, 0], ["Y", "3a", 0, 0, 0.1278], ["Y", "3a", 0, 0, 0.5101], ["Mg", "3a", 0, 0, 0.632], ["Ni", "3a", 0, 0, 0.3164], ["Ni", "3a", 0, 0, 0.8169], ["Ni", "9b", 0.1678, 0.8322, 0.3995], ["Ni", "9b", 0.1681, 0.8319, 0.9012]], "relaxed_in": "r²SCAN", "starting_structure": "a calculated one from the Alexandria database"}, "ground_state": {"method": "r²SCAN", "program": "our DFT code", "energy_above_hull_meV_per_atom": 3, "magnetic_order": "none"}, "run_times": {"this_property": ["Our DFT code, r²SCAN single point with Bader charges (12 atoms, 500 k-points): 51 s on 4 vCPUs (AMD EPYC)."]}}